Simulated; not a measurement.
{"formula": "In3SnS6", "space_group": "P2_1/m", "property": "electric field gradients and quadrupole couplings", "method": {"name": "r²SCAN+rVV10", "program": "dft", "known_error": "In our tests on 74 crystals, 83 quadrupole couplings of various elements lay typically 10% from the measured ones, and within 25% four times in five, though small ones can be far off."}, "notes": ["The gradients are for atoms at rest. Vzz is the tensor's principal value of largest size. A coupling is the size of eQVzz/h, for the isotope's tabulated quadrupole moment Q (Stone, IAEA, INDC(NDS)-0833, 2021). A site's number counts its element's sites in the structure's order.", "Spin–orbit coupling is left out, which can move the gradients at and beside In and Sn. In our tests it moved some heavy elements' by next to nothing, and Bi's in Bi₂Se₃ by over half."], "caution": "Some of these results are doubtful; see the notes after them.", "structure": {"cell": {"a": 11.17, "b": 3.737, "c": 11.362, "beta": 114.31}, "sites": [["In", "2e", 0.0662, 0.25, 0.1724], ["In", "2e", 0.3163, 0.25, 0.8975], ["In", "2e", 0.7906, 0.25, 0.5238], ["Sn", "2e", 0.4709, 0.25, 0.2732], ["S", "2e", 0.0467, 0.25, 0.3931], ["S", "2e", 0.1043, 0.25, 0.9406], ["S", "2e", 0.4093, 0.25, 0.5551], ["S", "2e", 0.5733, 0.25, 0.9206], ["S", "2e", 0.7141, 0.25, 0.264], ["S", "2e", 0.7535, 0.25, 0.7378]], "relaxed_in": "r²SCAN+rVV10", "starting_structure": "a calculated one from the Alexandria database"}, "values": {"sites": {"In1": {"Vzz_1e21_V_per_m2": 4.59, "asymmetry": 0.06, "Vzz_axis": "at 87° to its shortest bond (to S)", "isotope": "115In", "quadrupole_coupling_size_MHz": 85.6, "highest_NQR_line_MHz": 14.3}, "In2": {"Vzz_1e21_V_per_m2": 4.79, "asymmetry": 0.07, "Vzz_axis": "at 79° to its shortest bond (to S)", "isotope": "115In", "quadrupole_coupling_size_MHz": 89.4, "highest_NQR_line_MHz": 14.9}, "In3": {"Vzz_1e21_V_per_m2": 6.05, "asymmetry": 0.99, "isotope": "115In", "quadrupole_coupling_size_MHz": 113, "highest_NQR_line_MHz": 17.2}, "Sn": {"Vzz_1e21_V_per_m2": 5.49, "asymmetry": 0.58}, "S1": {"Vzz_1e21_V_per_m2": -4.54, "asymmetry": 0.06, "isotope": "33S", "quadrupole_coupling_size_MHz": 7.62, "highest_NQR_line_MHz": 3.81}, "S2": {"Vzz_1e21_V_per_m2": 5.02, "asymmetry": 0.48, "isotope": "33S", "quadrupole_coupling_size_MHz": 8.42, "highest_NQR_line_MHz": 4.37}, "S3": {"Vzz_1e21_V_per_m2": -12.4, "asymmetry": 0.08, "isotope": "33S", "quadrupole_coupling_size_MHz": 20.8, "highest_NQR_line_MHz": 10.4}, "S4": {"Vzz_1e21_V_per_m2": -6.32, "asymmetry": 0.06, "isotope": "33S", "quadrupole_coupling_size_MHz": 10.6, "highest_NQR_line_MHz": 5.31}, "S5": {"Vzz_1e21_V_per_m2": 4.11, "asymmetry": 0.95, "isotope": "33S", "quadrupole_coupling_size_MHz": 6.89, "highest_NQR_line_MHz": 3.93}, "S6": {"Vzz_1e21_V_per_m2": -2.5, "asymmetry": 0.42, "isotope": "33S", "quadrupole_coupling_size_MHz": 4.19, "highest_NQR_line_MHz": 2.16}}}, "ground_state": {"method": "r²SCAN+rVV10", "program": "dft", "energy_above_hull_meV_per_atom": 87, "magnetic_order": "none"}, "notes_on_the_results": {"notes": ["By Löwdin's projections, In1's p orbital along the axis of Vzz holds 0.50 electrons, and the two across it 0.52 each on average; In2's p orbital along the axis of Vzz holds 0.50 electrons, and the two across it 0.52 each on average; In3's p orbital along the axis of Vzz holds 0.50 electrons, and the two across it 0.52 each on average. These counts move charge from anions to cations, so they compare only between sites with like neighbours, and to about 0.03 electron. In our tests an imbalance of under 0.2 electron followed the gradient poorly.", "At Sn, S1, S2, S3, S4, S5 and S6, a coarser mesh of k-points may change the gradient by up to a quarter, or by 0.04 × 10²¹ V/m² where it is small.", "Where the asymmetry is near 1, Vzz's sign and axis say little.", "The remaining notes are on the crystal's structure and ground state.", "The crystal's strongest bonds, judged by their lengths, formed layers before its relaxation, and now form a three-dimensional network.", "Started from a learned potential's guess instead, DFT relaxes the crystal into another form, with space group P2_1/m and 22.29 Å³ per atom, which is 15 meV per atom lower, and which the energy above the hull doesn't count."]}, "run_times": {"this_property": ["r²SCAN+rVV10 single point with electric field gradients, 2 runs (20 atoms): 20 s (210 k-points) and 40 s (432 k-points) on 16 vCPUs (AMD EPYC).", "r²SCAN+rVV10 single point (20 atoms, 210 k-points): 28 s on 16 vCPUs (AMD EPYC).", "Together these used 23 vCPU-minutes."]}}